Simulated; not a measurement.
{"formula": "MgSnF6", "space_group": "R-3", "property": "large polarons", "method": {"name": "r²SCAN, by Fröhlich's model and Feynman's solution of it, from the band masses, the Born charges and the vibrations at Γ", "program": "dft", "known_error": "In our tests on six simple semiconductors and halides, the electrons' coupling lay within 20% of the value that follows from measurements in five (listed by Devreese, arXiv:cond-mat/0004497) and was half of it in CuCl (whose measured phonon we took from memory), and holes, edges of d or f bands and compounds of Pb, Bi or Po weren't tested."}, "notes": ["Spin–orbit coupling is left out. Where an edge is made of the levels of Sn, other than s levels, it can change that carrier's mass severalfold, and the other values change with the mass.", "Masses are in electron masses, at the polar phonons' energy from each band edge, and α is the Fröhlich coupling. The model leaves out short-range forces, which can trap a carrier whatever its α.", "Here k is in the reciprocal vectors of the cell that is given.", "The remaining notes are on the crystal's structure and ground state.", "The gap of a halide in r²SCAN is typically 25 to 35% too narrow, by our tests."], "caution": "The crystal's structure or ground state is in some doubt; see the notes after the results.", "values": {"electron_frohlich_coupling": 3.77, "electron_polaron_binding_meV": 218, "electron_polaron_mass_m_e": 1.6, "hole_frohlich_coupling": null, "hole_polaron_binding_meV": null, "hole_polaron_mass_m_e": null, "mean_longitudinal_polar_phonon_meV": 55}, "structure": {"cell": {"a": 5.194, "c": 13.744}, "sites": [["Mg", "3a", 0, 0, 0], ["Sn", "3b", 0, 0, 0.5], ["F", "18f", -0.0006, 0.3875, 0.7503]], "relaxed_in": "r²SCAN", "starting_structure": "a calculated one from the Materials Project"}, "ground_state": {"method": "r²SCAN", "program": "dft", "energy_above_hull_meV_per_atom": 0, "magnetic_order": "none"}, "notes_on_the_results": {"notes": ["ε∞ is 2.02 and ε₀ is 4.81, and 1/ε∞ − 1/ε₀, as a mean over directions, is 0.286. The longitudinal polar modes that screen most lie between 33 and 82 meV.", "Electrons, at Γ: the conductivity mass is 0.67, and α uses ⟨√m⟩² = 0.67. Summed over the polar modes, α is 3.77, and with a mean phonon of 55 meV the length √(ħ/2mω) is 10.2 Å. The polaron is bound by 218 meV, and its mass is 1.6.", "Holes, at Γ: the conductivity mass is 12, and α uses ⟨√m⟩² = 11, over 2 bands. Summed over the polar modes, α is 15.59, and with a mean phonon of 55 meV the length √(ħ/2mω) is 2.5 Å. The polaron is bound by 1570 meV, and its mass is 16000. The bands' mixing, which is left out, would make the polaron heavier. By direction and band, the masses run from about 5.6 to 33 or more, so one mass stands for them only roughly. The polaron's binding and mass are unsure, since so strongly coupled a carrier may well trap itself and hop, which a large polaron's model doesn't describe. None of these numbers for the holes counts as a value, since in r²SCAN another valley at the zone-boundary point k = (0, 0.5, 1), or a flat stretch of the band, lies within 0.05 eV of their edge, and the model leaves that out.", "The remaining notes are on the crystal's structure and ground state.", "Learned potentials relaxed some other structures of this formula and put them higher, and DFT didn't calculate them, so one may still be lower."]}, "run_times": {"this_property": ["r²SCAN DFPT Γ-point phonons, permittivity and Born charges with their ground state (8 atoms, 98 k-points, further k-points of its own for the field's response): 13 s on 16 vCPUs (AMD EPYC).", "r²SCAN single point with band energies, 4 runs (8 atoms, 98 k-points): from 5 s (bands at 7 k-points) to 9 s (bands at 77 k-points) on 4 vCPUs (AMD EPYC), summing to 25 s.", "Together these used 5.1 vCPU-minutes."]}}